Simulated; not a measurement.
{"formula": "Mg3Au13", "space_group": "P4mm", "property": "plasma frequency and Fermi velocity", "method": {"name": "r²SCAN", "program": "The DFT code and BoltzTraP2 26.3.1", "known_error": "In our tests on 28 metals, its plasma frequencies missed the measured ones by 13% in the median and were mostly too high, most of all in the magnets Fe and FeSn, at 1.7 and 2.6 times the measured."}, "notes": ["BoltzTraP2 interpolated the bands from 1248 irreducible k-points. The sums over the Fermi surface are at 300 K, without spin–orbit coupling. The plasma frequency is Drude's, unscreened. All electrons are taken to have one mean free path λ, which isn't calculated. Correlations that make electrons heavier are left out."], "values": {"plasma_frequency_eV": 5.96, "rms_fermi_velocity_1e5_m_per_s": 9.85, "resistivity_times_mean_free_path_1e-16_ohm_m2": 14.2, "lowest_plasma_frequency_eV": 5.21, "highest_plasma_frequency_eV": 6.31, "resistivity_times_mean_free_path_along_best_axis_1e-16_ohm_m2": 13.0, "resistivity_times_mean_free_path_along_worst_axis_1e-16_ohm_m2": 17.7}, "structure": {"cell": {"a": 4.093, "c": 16.555}, "sites": [["Mg", "1a", 0, 0, 0], ["Mg", "1a", 0, 0, 0.2537], ["Mg", "1b", 0.5, 0.5, 0.4996], ["Au", "1a", 0, 0, 0.5007], ["Au", "1a", 0, 0, 0.7481], ["Au", "1b", 0.5, 0.5, 0.0029], ["Au", "1b", 0.5, 0.5, 0.2487], ["Au", "1b", 0.5, 0.5, 0.7544], ["Au", "2c", 0.5, 0, 0.1261], ["Au", "2c", 0.5, 0, 0.3755], ["Au", "2c", 0.5, 0, 0.6229], ["Au", "2c", 0.5, 0, 0.8795]], "relaxed_in": "r²SCAN", "starting_structure": "a calculated one from the Materials Project"}, "ground_state": {"method": "r²SCAN", "program": "dft", "energy_above_hull_meV_per_atom": 6, "magnetic_order": "none"}, "notes_on_the_results": {"notes": ["The plasma frequency is 6.31 eV in the ab plane and 5.21 along c, with a root mean square of 5.96. On their own k-mesh, these sums have 0.24 states per eV and atom at the Fermi level.", "The resistivity times λ is 13.0 × 10⁻¹⁶ Ω m² in the ab plane and 17.7 along c, with a harmonic mean of 14.2."]}, "run_times": {"this_property": ["r²SCAN single point with band energies, 10 runs (16 atoms, 196 k-points): from 21 s (bands at 40 k-points) to 2.0 min (bands at 624 k-points) on 16 vCPUs (AMD EPYC), summing to 12 min.", "BoltzTraP2, band interpolation and Boltzmann transport, 5 runs (16 atoms, 10 bands): from 10 s (40 irreducible k-points) to 22 s (1,248 irreducible k-points) on 4 vCPUs (AMD EPYC), summing to 70 s.", "Together these used 3.3 vCPU-hours."]}}